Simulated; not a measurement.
{"property": "capture of carriers at a defect's level", "host": "β-Ga₂O₃", "formula": "Ga2O3", "space_group": "C2/m", "defect": "S on a site of O next to Si on a site of Ga", "symbol": "S_O–Si_Ga", "level": "(+2/+1)", "lies_on": "site 1 of Ga's 2 kinds (4 O at a mean 1.84 Å in the crystal) and site 1 of O's 3 kinds (3 Ga at a mean 1.91 Å in the crystal)", "series": ["Capture at the levels of S_O–Si_Ga in β-Ga₂O₃", "Capture at the (+2/+1) level of S_O in β-Ga₂O₃, alone and with a neighbouring defect", "Capture at the (+2/+1) level of Si_Ga in β-Ga₂O₃, alone and with a neighbouring defect"], "method": "Every value is calculated by DFT, and not measured, in our plane-wave PAW DFT code. Each is under its method's name: the screened hybrid HSE06; DD-r²SCAN, which is r²SCAN with a share of 1/ε∞ = 0.265 of unscreened exact exchange; the middle-range hybrid HISS; or plain r²SCAN, whose gap is too narrow. The cell has 170 sites, on r²SCAN's lattice, with one mean-value k-point and smooth cutoffs centred on 510 eV (HSE06 and HISS) and 540 eV (DD-r²SCAN and r²SCAN). Each charge's start came from a search of many sites, shapes and spins in r²SCAN and HSE06, on an earlier build. HSE06 relaxed those starts. To find two states that a downhill path joins, one charge's structure is then given the other charge and relaxed. Each method relaxed both states at those spins, and followed each along the line through the minima, with closed shells kept unpolarised. Lower electronic states were searched for at both minima's structures, and not at the other points. The points take a looser SCF tolerance than the default, which moved a test's energy by under 0.2 meV. Where the carrier leaves its orbital on the defect, the difference of the two curves is extended as a straight line. Levels have Kumagai and Oba's correction (Phys. Rev. B 89, 195205), and count from that method's own band edges. The ions beyond the cell are added, as a second vibration that a point charge displaces, to the relaxation energies, Huang–Rhys factors, light, barriers and cross-sections. Cross-sections follow Alkauskas, Yan and Van de Walle (Phys. Rev. B 90, 075202), on each method's anharmonic curves. All take HSE06's electron–phonon coupling with the bands within 26 meV of the edge, uncorrected for the cell's charge, and a point charge's Sommerfeld factor at HSE06's harmonic mean mass. That analysis is by our own code. There is no spin–orbit coupling, dispersion term, vibrational entropy or narrowing of the gap by vibrations.", "lab_check": {"result": "This kind missed most of the marks that were set before it was compared with measurements. Only its levels passed. The figures are HSE06's, mostly for Si, Ge and GaN, and no gate oxide or silicon nitride was checked.", "levels": "Passed in HSE06 and DD-r²SCAN, and missed in the other two. 55 of 57 were found, and missed by 0.13 eV on average (10% of the gap), and by up to 0.67. DD-r²SCAN's missed by 0.13, HISS's by 0.18 and r²SCAN's by 0.28. Differences within a host missed by 0.14 eV, which is 90% of their mean size, though those over 0.2 eV had the right sign in 93% of pairs. The only three in oxides (Ga₂O₃ and ZnO) were all about 0.4 eV too shallow (34 to 71% of their depth). HSE06's gaps of GaN and AlN are 8% too narrow, and the other hybrids' 5 to 16% too wide. Oxides' gaps may be further off.", "relaxation_energies": "Missed. 20 were too large by 0.17 eV on average (53% of the measured mean), as an offset and not a factor, and the other hybrids' were larger still. In GaN about 0.07 eV of that comes from how the measured ones are defined. Changes within a host were good to 28%, and those over 0.1 eV had the right sign in 96% of pairs. Ten phonon energies were 37% too low, largely as they leave out the ions beyond the cell.", "light": "Missed. All 16 energies were too low, by 0.45 eV on average (17%; DD-r²SCAN's missed by 12% and HISS's by 11%) and by up to 1.3 in ZnO, though changes over 0.2 eV within a host all had the right sign. Ten widths in GaN were within 11% on average, but their order was unreliable.", "cross_sections": "Missed badly. 30 of 44 got a value. The 16 that release under three times their relaxation energy were off by a median factor of 10, and by up to 10⁵. The other 14 were off by a median factor of about 6,000, and by up to 10¹⁰ or more, nearly all too low, as were all 7 at attractive centres.", "barriers": "Missed. The cross-sections' own had a value for only 11, which missed by 0.02 eV on average, or as much as their size. Of the 16 classical barriers on the curves, 8 were under 0.1 eV, and the rest were 0.12 to 2.3 eV. So a high barrier or a small cross-section here doesn't show that the real capture is slow."}, "known_error": "A random sample, of 69 levels of 25 defects, was repeated in HSE06 in a cell about twice as large, at one k-point. In gaps over 2 eV the levels moved by 0.3% of the gap on average, the relaxation energies by 1.5% of their mean and the barriers by 5% of theirs. In narrower gaps those were 1.3%, 7% and 27%, the last mostly in a few cases. Cross-sections typically moved under twofold, but at worst by over 10⁵ (in Ge). By the later, fuller set of those repeats, about one in nine distances between the minima, and one in seven Huang–Rhys factors, moved by 10% or more. Searching 26 crossings in all coordinates changed their barriers by about 20% of their mean, and lowered 5 by over 0.1 eV. In a small cell, VASP's HSE06 repeated 172 sums of the two relaxation energies to 0.3% of their mean in the wider gaps, and to 0.5% in the narrower. In one more it ended in another electronic state, and was 55% higher. A barrier that rests on an extended curve is rough. Searching 61 defects again, with three times the random moves, found a lower state at 7 of their 183 stable charges (4%).", "definitions": "Q is the mass-weighted distance along the straight line from the higher charge's minimum (x = 0) to the lower's (x = 1). A charge's relaxation energy is its energy at the other's structure above its own minimum. Its phonon energy is from the cell's curvature along Q about that minimum, and its Huang–Rhys factor counts the phonons in its relaxation. A barrier on the curves is the least classical energy at which the two states meet, with the carrier at its band's edge. Tunnelling or a crossing off the line can make a real activation energy far lower, and a repulsive centre's field adds to it. Marcus's is (released − λ)²/4λ, for the mean relaxation energy λ, where the two are within twofold. A capture is inverted if it releases more than the final charge's relaxation energy. Light's energies are vertical ones, between the level and that band's edge. They're given where they lie in the gap and both charges keep the carrier on the defect, and don't show that it glows. A width is at half height, for a Gaussian. It takes one vibration along the line for all those in the cell, and so is narrower than they would give wherever soft and stiff ones both take part. A cross-section is for direct capture by many phonons alone, into one final structure, and is the coefficient over √(3kT/m), with the density-of-states mass. It leaves out capture through excited or hydrogen-like states, other vibrations, Auger capture and light, so a real one can be far larger. The carrier is taken to be in its band, though many oxides trap holes by themselves. A host's atom between the sites, with an empty site beside it, has sometimes just swung aside by about 1 Å, with its bonds whole. A small v is a vacancy.", "notes_with_values_in_HSE06_unless_they_name_another_method": ["In this host HSE06 traps a hole with no defect, about 0.24 eV from its band's edge. So a defect binds one only by as much as its level is deeper than that.", "Some of these results are doubtful; see the notes after them."], "band_gap_eV": {"HSE06": 4.21, "DD-r²SCAN": 5.54, "HISS": 5.39, "r²SCAN": 3.02}, "level_above_valence_band_eV": {"HSE06": 0.66, "DD-r²SCAN": 1.28, "HISS": 1.14, "r²SCAN": -0.04}, "distance_between_the_minima_u½Å": {"HSE06": 2.37, "DD-r²SCAN": 2.42, "HISS": 2.41, "r²SCAN": 1.96}, "longest_move_of_an_atom_Å": {"HSE06": 0.23, "DD-r²SCAN": 0.23, "HISS": 0.23, "r²SCAN": 0.17}, "part_of_each_relaxation_energy_from_ions_beyond_the_cell_eV": 0.3, "states": [{"charge": 2, "net_spin_μB": 1, "structure_in_HSE06": "One S lies 0.54 Å from a 3-fold site of O, with 1 Si at 2.11 Å, 3 Ga at 2.36 to 2.96 Å and 8 O at 2.46 to 2.97 Å. One Si lies 0.35 Å from a 4-fold site of Ga, with 3 O at 1.62 Å and 1 S at 2.11 Å. Those two atoms are 2.11 Å apart. Only an atom's twelve nearest neighbours are counted, and others may be as near as the last.", "relaxation_is_a_rough_one_from_an_extended_curve_in": "r²SCAN", "relaxation_energy_eV": {"HSE06": 0.89, "DD-r²SCAN": 0.98, "HISS": 1.03, "r²SCAN": 0.69}, "phonon_energy_meV": {"HSE06": 32, "DD-r²SCAN": 33, "HISS": 34, "r²SCAN": 29}, "Huang_Rhys_factor": {"HSE06": 22.0, "DD-r²SCAN": 24.0, "HISS": 25.0, "r²SCAN": 17.0}}, {"charge": 1, "net_spin_μB": 0, "structure_in_HSE06": "One S lies 0.41 Å from a 3-fold site of O, with 1 Si at 2.08 Å, 2 Ga at 2.31 Å and 8 O at 2.84 to 2.98 Å. One Si lies on a 4-fold site of Ga, with 3 O at 1.63 to 1.64 Å and 1 S at 2.08 Å. Those two atoms are 2.08 Å apart.", "relaxation_energy_eV": {"HSE06": 1.32, "DD-r²SCAN": 1.4, "HISS": 1.4, "r²SCAN": 0.94}, "phonon_energy_meV": {"HSE06": 40, "DD-r²SCAN": 41, "HISS": 41, "r²SCAN": 38}, "Huang_Rhys_factor": {"HSE06": 29.0, "DD-r²SCAN": 31.0, "HISS": 31.0, "r²SCAN": 21.0}}], "electron_capture": {"reaction": "S_O–Si_Ga(+2) + e⁻ → S_O–Si_Ga(+1)", "centre": "attractive", "energy_released_eV": {"HSE06": 3.55, "DD-r²SCAN": 4.26, "HISS": 4.25, "r²SCAN": 3.06}, "barrier_rests_on_an_extended_curve_in": "DD-r²SCAN and HISS", "Marcus's_barrier_eV": {"HSE06": 1.34, "DD-r²SCAN": 1.97, "HISS": 1.89, "r²SCAN": 1.54}, "emitted_light_eV": {"HSE06": 2.22, "DD-r²SCAN": 2.85, "HISS": 2.84, "r²SCAN": 2.12}, "its_width_at_0_K_eV": {"HSE06": 0.63, "DD-r²SCAN": 0.65, "HISS": 0.64, "r²SCAN": 0.55}, "absorbed_light_that_frees_the_carrier_eV": {"DD-r²SCAN": 5.24, "HISS": 5.27}, "doubts_on_the_cross_section": "An attractive centre often captures much faster through its hydrogen-like states.", "direct_multiphonon_cross_section_at_300_K_cm²": {"HSE06": 1.5e-22, "DD-r²SCAN": "under 1e-24", "HISS": "under 1e-24", "r²SCAN": 1.8e-23}, "in_HSE06": {"coupling_eV_per_u½Å": 0.006, "coupling_taken_at": "S_O–Si_Ga(+1)", "Sommerfeld_factor_at_300_K": 15.0, "coefficient_at_300_K_cm³_per_s": 3.3e-15, "cross_section_cm²": {"150 K": 4.4e-24, "450 K": 3.2e-21}, "its_activation_energy_near_300_K_eV": 0.18}}, "hole_capture": {"reaction": "S_O–Si_Ga(+1) + h⁺ → S_O–Si_Ga(+2)", "centre": "repulsive", "energy_released_eV": {"HSE06": 0.66, "DD-r²SCAN": 1.28, "HISS": 1.14, "r²SCAN": -0.04}, "barrier_rests_on_an_extended_curve_in": "r²SCAN", "barrier_on_the_curves_eV": {"HSE06": 0.02, "DD-r²SCAN": 0.04, "HISS": 0.01}, "Marcus's_barrier_eV": {"HSE06": 0.05, "DD-r²SCAN": 0.0, "HISS": 0.0, "r²SCAN": 0.22}, "emitted_light_eV": {"DD-r²SCAN": 0.31, "HISS": 0.12}, "absorbed_light_that_frees_the_carrier_eV": {"HSE06": 1.98, "DD-r²SCAN": 2.69, "HISS": 2.55, "r²SCAN": 0.91}, "doubts_on_the_cross_section": "A point charge overstates the repulsion of so heavy or weakly screened a carrier.", "direct_multiphonon_cross_section_at_300_K_cm²": {"HSE06": 5.7e-20, "DD-r²SCAN": 4.8e-20, "HISS": 1e-19, "r²SCAN": 1.9e-23}, "its_range_among_the_hybrids_in_decades": 0.3, "in_HSE06": {"coupling_eV_per_u½Å": 0.016, "coupling_taken_at": "S_O–Si_Ga(+2)", "Sommerfeld_factor_at_300_K": 1.4e-05, "coefficient_at_300_K_cm³_per_s": 3.4e-13, "cross_section_cm²": {"150 K": 2e-21, "450 K": 2.6e-19}, "its_activation_energy_near_300_K_eV": 0.11}}, "agreement_between_methods": {"the_level_lies": {"in the gap's lower half": "HSE06, DD-r²SCAN and HISS", "outside the gap": "r²SCAN"}, "the_lower_barrier_on_the_curves_is": {"the hole's": "HSE06, DD-r²SCAN, HISS and r²SCAN"}, "the_electron's_capture_is": {"inverted": "HSE06, DD-r²SCAN, HISS and r²SCAN"}, "the_hole's_capture_is": {"not inverted": "HSE06 and r²SCAN", "inverted": "DD-r²SCAN and HISS"}, "range_of_λ_among_the_hybrids_as_percent_of_its_mean": 9}, "atoms_in_HSE06": {"orbital_that_takes_the_carrier": "By Löwdin's projections at x = 0.5 and one k-point, which can make like atoms differ, it has 48% on S1 (mostly p) and 25% on O4 (mostly p), and 2% on the half of the atoms that is furthest from the defect.", "bonds_and_near_distances_that_change_most_Å_from_+2_to_+1": ["S1–O4 2.46 → 2.85", "Ga2–S1 2.533 → 2.314", "O4–Ga4 2.106 → 1.915", "Ga3–O4 1.996 → 1.933", "Ga2–O7 2.039 → 2.093", "Ga2–O6 1.992 → 2.045", "Ga1–S1 2.364 → 2.311"], "columns": "atom | place at x = 0, in Å from the defect's middle | move to x = 1, in Å | moments at x = 0 and 1, in μB | Bader charges likewise", "nearest_atoms": ["S1 | 0.49 0.04 0.93 | -0.07 -0.12 0.10 | 0.46 0.00 | -0.88 -1.24", "Si1 | -0.49 -0.04 -0.93 | 0.01 -0.03 0.08 | 0.02 0.00 | 3.21 3.21", "O1 | -1.33 -1.43 -0.90 | -0.01 -0.02 -0.03 | 0.01 0.00 | -1.52 -1.52", "O2 | 0.77 -0.07 -1.95 | 0.01 0.00 0.05 | 0.00 0.00 | -1.55 -1.55", "O3 | -1.36 1.33 -0.95 | 0.02 -0.02 0.02 | 0.00 0.00 | -1.52 -1.52", "Ga1 | -0.37 1.60 2.49 | 0.01 -0.04 -0.02 | 0.01 0.00 | 1.98 1.97", "O4 | 2.37 1.34 0.01 | 0.17 0.12 -0.09 | 0.31 0.00 | -1.16 -1.33", "Ga2 | -0.34 -1.73 2.54 | -0.02 0.02 -0.07 | 0.04 0.00 | 1.99 1.97", "O5 | 2.52 -1.62 -0.08 | 0.02 0.01 0.00 | 0.01 0.00 | -1.33 -1.33", "O6 | 1.57 -1.62 3.06 | 0.01 -0.02 0.03 | 0.01 0.00 | -1.34 -1.34", "O7 | -0.48 -0.07 3.73 | 0.00 0.00 0.05 | 0.02 0.00 | -1.33 -1.34", "Ga3 | 2.88 -0.12 -1.24 | -0.01 0.05 0.04 | 0.00 0.00 | 2.05 2.05", "Ga4 | 2.76 2.98 -1.25 | 0.05 0.00 0.03 | 0.01 0.00 | 2.05 2.05", "O8 | 4.65 2.92 -0.85 | 0.07 0.05 -0.05 | 0.01 0.00 | -1.33 -1.34"]}, "curves_in_HSE06": {"columns": "x | Q in u½Å | the cell's energy in eV above its own minimum, of S_O–Si_Ga(+2) | of S_O–Si_Ga(+1). Brackets mark a point that the curve leaves out, as one charge's electrons are changing their state there or before it, and a dash one that wasn't obtained.", "points": ["-1.75 | -4.15 | 2.516 | (6.140)", "-1.31 | -3.10 | 1.412 | (5.041)", "-0.89 | -2.10 | 0.620 | 3.571", "-0.45 | -1.08 | 0.155 | 2.153", "0.00 | 0.00 | 0.000 | 1.025", "0.25 | 0.59 | 0.043 | 0.580", "0.50 | 1.19 | 0.166 | 0.260", "0.75 | 1.78 | 0.358 | 0.066", "1.00 | 2.37 | 0.598 | 0.000", "1.37 | 3.24 | (1.021) | 0.147", "1.73 | 4.12 | (1.597) | 0.615", "2.09 | 4.97 | – | 1.421", "2.45 | 5.81 | – | 2.629"]}, "host_crystal": {"primitive_cell_Å": ["0.0000 3.0398 0.0000", "-1.3888 0.0000 5.6410", "6.1283 -1.5199 0.0022"], "supercell_matrix": [[-2, -2, -1], [-4, 1, 0], [1, -1, -2]], "nearest_image_Å": 12.6, "means_over_directions_in_r²SCAN": {"optical_permittivity": 3.78, "static_permittivity": 11.0, "mean_longitudinal_optical_phonon_meV": 80}, "masses_of_one_band_and_valley_in_HSE06": {"electron": {"density_of_states": 0.27, "harmonic_mean": 0.27}, "hole": {"density_of_states": 3.7, "harmonic_mean": 3.6}}}, "notes_on_the_results": {"notes_with_values_in_HSE06_unless_they_name_another_method": ["S_O–Si_Ga(+2) is never the lowest charge (a negative U), by at least 0.54 eV: +3 and +1 are equal at 1.20 eV from the valence band's edge.", "In the search for starts this pair at +2 and +1 lay above its separated parts at every Fermi level, so there it isn't bound, and would last only while they can't move.", "In r²SCAN the level lies outside the gap, so one of the two charges would give up its carrier to a band."]}, "run_times": ["HSE06 relaxation and search for lower electronic states in our DFT code, 3 runs (170 atoms): 21 to 43 s each on one H100.", "HSE06 in our DFT code: both charges' relaxations, the points of both curves, and the searches for lower electronic states (170 atoms): 186 s on one H100.", "HSE06 relaxation of the perfect supercell, and band edges in the primitive cell, in our DFT code (170 atoms): 19 s on one H200.", "HSE06 electron–phonon couplings with the band edges in our DFT code (170 atoms): 155 s on one H100.", "DD-r²SCAN in our DFT code: both charges' relaxations, the points of both curves, and the searches for lower electronic states (170 atoms): 266 s on one H100.", "DD-r²SCAN relaxation of the perfect supercell, and band edges in the primitive cell, in our DFT code (170 atoms): 17 s on one H200.", "HISS in our DFT code: both charges' relaxations, the points of both curves, and the searches for lower electronic states (170 atoms): 317 s on one H100.", "HISS relaxation of the perfect supercell, and band edges in the primitive cell, in our DFT code (170 atoms): 51 s on one H200.", "r²SCAN in our DFT code: both charges' relaxations, the points of both curves, and the searches for lower electronic states (170 atoms): 1,029 s on 32 vCPUs (Intel Xeon 6975P-C).", "r²SCAN relaxation of the perfect supercell, and band edges in the primitive cell, in our DFT code (170 atoms): 20 s on 32 vCPUs (AMD EPYC)."]}